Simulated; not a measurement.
{"material": "amorphous Si₀.₉Sc₀.₁O₁.₉₅ on 4H-SiC", "family": "amorphous insulators on GaN and silicon carbide", "design": {"channel": "4H-SiC", "host": "Si", "guest": "Sc", "share": 0.1, "nitrogen": 0}, "what": "band alignment of amorphous Si₀.₉Sc₀.₁O₁.₉₅ on 4H-SiC(0001)", "method": "The line-up is the mean of 10 stacks in r²SCAN, and the insulator's edges are the median of 6 vibrating cells in dielectric-dependent PBE0. All were quenched with the learned potential PET-MAD. The channel's edges are HSE06's, with spin–orbit coupling. The code is our DFT code, but for the channel's lattice and spin–orbit shift and the permittivity, which are VASP's. The interfaces are abrupt, with no interlayer. A stack has a gap if r²SCAN gives it over 0.3 eV at its one k-point. The others are averaged in, and the barriers are unsound if they are the majority. The optical permittivity is from r²SCAN in VASP.", "check_against_measurements": {"summary": "Barriers for holes were compared with 18 photoemission values from three groups, mostly of simple oxides on GaN. A change of insulator within one group's values was 0.63 eV off, against 1.03 eV for predicting no change, but among the metal oxides alone it was hardly better than predicting no change. Barriers for electrons failed the same check (1.6 eV off, no better than no change), and oxynitrides, the interface's own dipole and the other properties are unchecked.", "properties": {"barrier for holes": {"bar": "missed, with an error in a change of 0.63 eV, where 0.5 was allowed and predicting no change gives 1.03", "least_change_taken_as_resolved": "0.65 eV"}}, "failed": {"barrier for electrons": "an error in a change of 1.63 eV, against a bar of 0.50 and 1.60 for predicting no change"}}, "known_limit": "Against 12 measured cases on GaN and SiC, ten of this method's conduction edges were within about 0.8 eV, as often high as low. MgO's was about 3 eV too low, and that of an oxide of Al and Ti 1.5 eV too high. So a change in the barrier for electrons between insulators was no better than predicting none.", "caveats": ["By our own rule, a cell is partly crystallised if its cations' strongest Bragg peak is over half a perfect crystal's. Glassy ones have 0.15 to 0.4 of it, and some lie between.", "The hybrid's gaps of these glasses can miss those of real films by about 2 eV either way. Silica's is 9.9 eV against a measured 8.9 (Afanas'ev and Stesmans, 2000), and MgO's barriers on GaN are 2.3 eV for holes and 0.1 for electrons, against a measured 1.2 and 2.8 (Supardan and colleagues, 2019)."], "against_photoemission": "This very pair wasn't compared. In the check's SiO₂ on 4H-SiC, the insulator's conduction edge over the channel's valence edge is 0.13 eV above one group's measured value, and the barrier for holes is 0.88 eV above one group's measured value. This design may miss by another amount.", "percent_of_stacks_with_a_gap": 90.0, "channel_gap_ev": 3.137, "values": {"electron_barrier_ev": 2.973, "hole_barrier_ev": 3.017, "insulator_gap_ev": 9.127, "density_g_cm3": 2.341, "optical_permittivity": 2.259}, "standard_errors_of_sampling": {"electron_barrier_ev": 0.337, "hole_barrier_ev": 0.245, "insulator_gap_ev": 0.212, "density_g_cm3": 0.038, "optical_permittivity": 0.028}, "partly_crystallised_but_counted_with_the_rest": {"stacks": "0 of 10", "cells_of_the_glass": "0 of 6"}, "definitions": "The barrier for holes is the channel's valence edge less the insulator's, and that for electrons is the insulator's conduction edge less the channel's. By our own rule, the glass's valence edge passes over one filled level for every 20 anions, which in oxides usually puts it 0.2 to 0.7 eV under the highest, and with nitrogen can put it further. Its conduction edge passes over up to as many empty levels that are spread over fewer than ten atoms.", "run_times": ["r²SCAN and HSE06 on the channel's crystal in our DFT code (8 atoms): 8 s on 16 vCPUs (Intel Xeon).", "melt, quench and vibrations of the glass with PET-MAD, 6 runs (115 atoms): 929 to 3,135 s each on 4 vCPUs (AMD EPYC, Intel Xeon).", "r²SCAN relaxation of the glass in our DFT code, 6 runs (115 atoms): 183 to 496 s each on 16 vCPUs (AMD EPYC, Intel Xeon).", "levels of the glass in our DFT code, once with HSE06 and twice with dielectric-dependent PBE0, 6 runs (115 atoms): 244 to 432 s each on 16 vCPUs (AMD EPYC, Intel Xeon).", "melt and quench of the insulator on the channel with PET-MAD, 10 runs (289 atoms): 1,184 to 4,136 s each on 16 vCPUs (AMD EPYC, Intel Xeon).", "r²SCAN relaxation of the stack in our DFT code, 10 runs (385 atoms): 173 to 745 s each on 16 vCPUs (AMD EPYC, Intel Xeon)."]}